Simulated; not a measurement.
{"formula": "Sr2CrNbO6", "space_group": "Fm-3m", "property": "magnetic ground state among collinear orders", "method": {"name": "r²SCAN+U (U = 1 eV on Cr)", "program": "dft", "known_error": "On oxides and halides with a U in our tests, it told rightly whether a magnet has a net moment or is an antiferromagnet in 158 of 184, missed measured ordered moments by 0.3 μB on average, and gave an order to 10 of 11 that really have none. Its competing phases and elements may have used one too. Put on one zero, their energies agreed within 0.13 meV per atom in nine of ten, but about one magnetic run in fifty ended in another state."}, "notes": ["The moments are spins alone, and a site's is that within a sphere whose radius is about 0.4 of its atom's shortest bond.", "In our tests on oxides, the gap in r²SCAN with a U missed measured ones by 0.5 eV on average, and was about as often too wide as too narrow."], "caution": "Some of these results are doubtful; see the notes after them.", "values": {"magnetic_order": "antiferromagnetic", "kind_of_order_is_decided_in_this_method": true, "net_moment_μB_per_formula_unit": 0.0, "site_moments_μB": {"Cr": [2.35, -2.35]}, "list_of_orders": [{"order": "the ground state's order (spins opposed in 2/3 of the Cr–Cr pairs at 5.58 Å)", "energy_meV_per_magnetic_atom": -30}, {"order": "spins opposed in half of the Cr–Cr pairs at 5.58 Å", "energy_meV_per_magnetic_atom": -25}, {"order": "parallel spins", "energy_meV_per_magnetic_atom": 0}, {"order": "no moments", "energy_meV_per_magnetic_atom": 2723}]}, "structure": {"cell": {"a": 7.889}, "sites": [["Sr", "8c", 0.25, 0.25, 0.25], ["Cr", "4a", 0, 0, 0], ["Nb", "4b", 0.5, 0.5, 0.5], ["O", "24e", 0.2496, 0, 0]], "relaxed_in": "r²SCAN+U (U = 1 eV on Cr)", "starting_structure": "a calculated one from the Materials Project"}, "ground_state": {"method": "r²SCAN+U", "program": "dft", "energy_above_hull_meV_per_atom": 0}, "notes_on_the_results": {"notes": ["By their coarse meshes of k-points, the list's energies can be several meV off.", "Spins are opposed in 2/3 of the Cr–Cr pairs at 5.58 Å and in none at 7.89 Å. The spins form alternating (100) layers, 3.9 Å apart.", "This is the lowest state found from four collinear starts. The list's distances and energies, per Cr, are from rougher runs with fewer k-points, on the structure relaxed from parallel spins. With the two compared states relaxed and with the full k-points, this state lies 30 meV per Cr below parallel spins. In the list, the state at +2723 is a metal."]}}